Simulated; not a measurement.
{"formula": "NaBeAs", "space_group": "P6_3/mmc", "property": "lattice thermal conductivity", "of": {"temperature_K": 600}, "method": {"name": "the phonons' Boltzmann equation with three-phonon, four-phonon and isotope scattering, and wave-like tunnelling between branches, on forces from r²SCAN", "program": "Our DFT code, phono3py 4.13 and FourPhonon 1.3, with our own scripts for the force constants", "known_error": "In our test of r²SCAN near 300 K on 44 crystals that are bonded in three dimensions, it lay typically 13% above single crystals' measured values and 50% above polycrystals', and one in ten was off by a factor of 2."}, "notes": ["The conductivity is a mean over directions, for the perfect lattice as it is at 0 K, whether or not that survives to this temperature.", "The force constants were fitted to the forces in 92 randomly displaced supercells, with Born charges found by perturbation theory in our DFT code with r²SCAN.", "The strongest bonds set the cubic forces' share, which says little of a loosely held atom.", "The carriers' medians are weighted by the heat that each mode carries, and that of the free path needn't be the product of the other two. These medians follow whichever modes still carry the heat, so more scattering can raise them.", "The carriers' speed along a direction is only its part that way, and the figures that name no direction are of the mean.", "Branches are counted from the lowest at each wavevector.", "The phonons' mesh has 2,023 wavevectors, and a listed mode's share of the heat is that of all its equivalent wavevectors together. The modes nearest Γ also stand for the longer waves that the mesh misses, so their shares, and those of the lowest frequencies, depend on the mesh. The four-phonon rates are sampled at random, so the lifetime and share of a mode that is scattered mostly that way can be far off.", "Tunnelling between branches is in the conductivity, and is left out of the shares of the heat and of the medians.", "The grains' walls are taken to scatter every phonon. The values by axis within one grain have the bulk crystal's tunnelling.", "Wavevectors q are in the reciprocal axes of the conventional cell.", "The remaining notes are on the crystal's structure and ground state.", "The gap in r²SCAN is typically 20 to 30% too narrow, by our tests."], "structure": {"cell": {"a": 3.814, "c": 8.888}, "sites": [["Na", "2a", 0, 0, 0], ["Be", "2c", "1/3", "2/3", 0.25], ["As", "2d", "1/3", "2/3", 0.75]], "relaxed_in": "r²SCAN", "starting_structure": "a measured one from the Crystallography Open Database"}, "values": {"conductivity_W_per_m_K": 4.1, "conductivity_by_axis_W_per_m_K": {"a": 5.5, "b": 5.5, "c": 1.3}, "isotopically_pure_conductivity_W_per_m_K": 4.1, "conductivity_in_100_nm_grains_W_per_m_K": 3.3, "conductivity_by_axis_within_one_100_nm_grain_W_per_m_K": {"a": 4.5, "b": 4.5, "c": 1.0}, "frequency_below_which_heat_is_carried_in_100_nm_grains_cm-1": {"50%": 106, "90%": 347}, "percent_of_heat_by_the_lowest_three_branches_in_100_nm_grains": 40, "lattice_thermal_diffusivity_mm2_per_s": 1.9, "isochoric_heat_capacity_MJ_per_m3_K": 2.12, "heat_carriers": {"median_free_path_nm": 11, "median_speed_km_per_s": 3.2, "median_lifetime_ps": 3.5, "percent_of_heat_capacity_that_carries_half_the_heat": 2.4}, "heat_carriers_along_the_best_direction": {"median_speed_km_per_s": 2.7, "median_lifetime_ps": 3.5, "percent_of_heat_capacity_that_carries_half_the_heat": 1.6}, "heat_carriers_along_the_worst_direction": {"median_speed_km_per_s": 2.1, "median_lifetime_ps": 4.2, "percent_of_heat_capacity_that_carries_half_the_heat": 0.58}, "frequency_below_which_heat_is_carried_cm-1": {"50%": 99, "90%": 233}, "percent_of_heat_by_frequency_cm-1": {"0 to 100": 51, "100 to 200": 35, "200 to 300": 4, "300 to 400": 4, "400 to 500": 0, "500 to 600": 4, "over 600": 2}, "percent_of_heat_by_branch": {"1": 6, "2": 14, "3": 27, "4": 9, "5": 13, "6": 7, "7 to 18": 24}, "modes_that_carry_the_most_heat": [{"branch": 3, "at": "q = (1/17, 0, 0)", "equivalent_wavevectors": 6, "frequency_cm-1": 42, "speed_km_per_s": 7.0, "lifetime_ps": 27, "percent_of_heat": 6.6}, {"branch": 3, "at": "q = (1/17, 0, 1/7)", "equivalent_wavevectors": 12, "frequency_cm-1": 45, "speed_km_per_s": 6.6, "lifetime_ps": 12, "percent_of_heat": 4.4}, {"branch": 2, "at": "q = (1/17, 0, 0)", "equivalent_wavevectors": 6, "frequency_cm-1": 27, "speed_km_per_s": 4.3, "lifetime_ps": 20, "percent_of_heat": 1.9}, {"branch": 5, "at": "q = (2/17, 1/17, 1/7)", "equivalent_wavevectors": 24, "frequency_cm-1": 105, "speed_km_per_s": 5.4, "lifetime_ps": 4.7, "percent_of_heat": 1.7}, {"branch": 3, "at": "q = (2/17, 0, 1/7)", "equivalent_wavevectors": 12, "frequency_cm-1": 83, "speed_km_per_s": 6.2, "lifetime_ps": 6.4, "percent_of_heat": 1.6}, {"branch": 3, "at": "q = (0, 0, 1/7)", "equivalent_wavevectors": 2, "frequency_cm-1": 23, "speed_km_per_s": 4.2, "lifetime_ps": 52, "percent_of_heat": 1.5}, {"branch": 5, "at": "q = (2/17, 1/17, 2/7)", "equivalent_wavevectors": 24, "frequency_cm-1": 107, "speed_km_per_s": 5.1, "lifetime_ps": 4.6, "percent_of_heat": 1.5}, {"branch": 2, "at": "q = (1/17, 0, 1/7)", "equivalent_wavevectors": 12, "frequency_cm-1": 30, "speed_km_per_s": 4.0, "lifetime_ps": 10, "percent_of_heat": 1.4}], "heat_capacity_weighted_anharmonic_linewidth_percent_of_frequency": 3.4, "that_linewidth_without_four_phonon_scattering_percent": 1.3, "cubic_forces_at_classical_thermal_displacements_percent_of_harmonic": 24, "four_phonon_percent_of_heat_carrying_phonons_scattering": 41, "tunnelling_percent_of_conductivity": 3}, "ground_state": {"method": "r²SCAN", "program": "our DFT code", "energy_above_hull_meV_per_atom": 0, "magnetic_order": "none"}, "notes_on_the_results": {"notes": ["The conductivity would be 193% higher without four-phonon scattering, and 1% lower in the relaxation-time approximation. The rise without four-phonon scattering is more than those collisions' share suggests, partly since it rests on modes with little other scattering, which are sampled coarsely.", "Our own correction for the longest sound waves, which phono3py's mesh samples poorly, gives 7% of the conductivity.", "Tunnelling isn't calculated again for the mean values without four-phonon scattering, with one isotope of each element and in grains, but is held at 0.11 W/(m K).", "By the fitted force constants, the lowest optical mode at Γ is 69 cm⁻¹, moving the atoms mostly perpendicular to c, with 90% of its kinetic energy on As and 10% on Be; and the lowest mode of the waves that double the cell, at A, is 45 cm⁻¹, moving the atoms mostly perpendicular to c, with 76% of its kinetic energy on As and 15% on Na.", "A separate calculation of its harmonic spectrum, by frozen waves, found no imaginary mode at its own wavevectors.", "The remaining notes are on the crystal's structure and ground state.", "An estimate puts this formula's other structure higher. It rests on a stored DFT result in VASP's r²SCAN, shifted by a fit to the scale of our DFT code's r²SCAN. Only the shift depends on a structure that a learned potential relaxed."]}, "run_times": {"this_property": ["Drawing of randomly displaced supercells: 2 s on 4 vCPUs (AMD EPYC).", "Our DFT code, r²SCAN single point, 88 runs: from 8 s (18 atoms, 18 k-points) to 28 s (30 atoms, 12 k-points) on 4 vCPUs (AMD EPYC), summing to 25 min.", "Our DFT code, r²SCAN single point, 8 runs (30 atoms): from 11 s (20 k-points) to 18 s (36 k-points) on 16 vCPUs (AMD EPYC), summing to 1.8 min.", "Our DFT code, r²SCAN DFPT permittivity and Born charges with their ground state (6 atoms, 147 k-points, further k-points of its own for the field's response): 24 s on 4 vCPUs (AMD EPYC).", "phono3py and FourPhonon, phonon Boltzmann transport with three-phonon scattering and randomly sampled four-phonon processes, after a fit of force constants to given forces (6 atoms, 2,023 three-phonon q-points): 2.2 min on 16 vCPUs (Intel Xeon).", "Together these used 2.7 vCPU-hours."]}}